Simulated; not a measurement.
{"formula": "Na2La2Ti3O10", "space_group": "I4/mmm", "property": "band gap under pressure", "method": {"name": "r²SCAN, from cells of slightly less and more volume with the shape and atoms relaxed, at 0 K", "program": "dft", "known_error": "In our tests of r²SCAN on nine mostly stiff crystals without moments, the gap's dE/d ln V was on average 1.0 eV from the measured one and its dE/dP 7 meV per GPa, though a soft crystal's error per GPa can be many times that."}, "notes": ["The remaining notes are on the crystal's structure and ground state.", "The gap in r²SCAN is typically 20 to 30% too narrow, by our tests."], "caution": "Some of these results are doubtful; see the notes after them.", "values": {"gap_slope_with_pressure_meV_per_GPa": null, "gap_slope_with_log_volume_eV": null, "least_direct_gap_slope_with_log_volume_eV": 0.52, "hydrostatic_bulk_modulus_GPa": 133}, "structure": {"cell": {"a": 3.843, "c": 28.59}, "sites": [["Na", "4e", 0, 0, 0.2886], ["La", "4e", 0, 0, 0.4246], ["Ti", "2a", 0, 0, 0], ["Ti", "4e", 0, 0, 0.1485], ["O", "4c", 0, 0.5, 0], ["O", "4e", 0, 0, 0.0674], ["O", "4e", 0, 0, 0.2092], ["O", "8g", 0, 0.5, 0.134]], "relaxed_in": "r²SCAN", "starting_structure": "a measured one from the Crystallography Open Database"}, "ground_state": {"method": "r²SCAN", "program": "dft", "energy_above_hull_meV_per_atom": 6, "band_gap_eV": 2.59, "magnetic_order": "none"}, "notes_on_the_results": {"notes": ["With 2% less and more volume (steps of 0.02 in ln V), and the shape and atoms relaxed, the pressure changes by +2.78 and −2.53 GPa, which is a bulk modulus of 133 GPa. Each 1% of volume changes a by 0.24% and c by 0.52%.", "The r²SCAN gap changes by −5 meV when squeezed and by −21 meV when stretched. Those make no single slope, as the bottom of the conduction bands moves to another k-point when squeezed. The squeezed side alone gives a dE/d ln V of 0.23 eV and the stretched side −1.06, and neither counts as a result.", "The least direct gap changes by −12 meV when squeezed and by +8 meV when stretched, so its dE/d ln V is 0.52 eV and its dE/dP is −3.9 meV per GPa.", "A slope of under 1 eV in the volume is within the method's error, so even its sign is unsure."]}, "run_times": {"this_property": ["r²SCAN relaxation in a fixed cell, 5 runs (17 atoms, 200 k-points): from 12 s (4 steps) to 22 s (6 steps) on 16 vCPUs (AMD EPYC), summing to 83 s.", "r²SCAN single point with band energies, 3 runs (17 atoms, 49 k-points, bands at 34 k-points): 15 to 21 s each on 4 vCPUs (AMD EPYC), summing to 56 s.", "Together these used 26 vCPU-minutes."]}}